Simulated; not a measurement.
{"fragment": "Mo(OH)", "formula": "MoHO", "face": "Mo₅Si₃(110)", "about": "Part of a network of reactions for the thermal atomic layer deposition of Mo5Si3 on itself. The slab was cut from the crystal at rev-vdW-DF2's lattice (a = 9.661, c = 4.905 Å), and is 6.8 Å thick, with its lowest 39% of atoms held and Si outermost. In rev-vdW-DF2 it had the lowest surface energy of 18 endings of 3 low-index faces that aren't polar, each in its smallest cell, at chemical potentials midway between those of the film's equilibria with its two neighbouring solids. In rev-vdW-DF2's tests of this slab with Cl, CO and an adatom, a finer k-mesh than the energies' moved an energy of adsorption by up to 0.01 eV (0.7%), a wider cell (where the site was the same) by 0.010 eV (0.5%), and more held layers by 0.11 eV (5.8%), where the percentages are of those energies' mean size.", "method": "Plane-wave PAW DFT. rev-vdW-DF2 made the structures and vibrations, from starts that learned potentials proposed, and r²SCAN+rVV10, optB88-vdW and RPBE are single points on those structures. optB88-vdW is close kin to rev-vdW-DF2, so their agreement shows little, and RPBE has no dispersion, so it binds large fragments too weakly. A star marks what is adsorbed. Each fragment is alone in its cell on a clean face, where a film that grows is crowded and rough. Energies are electronic, with no zero-point energy unless they say so. The slab is Mo30Si24, with its lowest 21 atoms held, in a cell of 1.01 nm² by 22.5 Å, with a dipole correction. Its k-mesh is 2×2 shifted for structures and 3×3 for energies, which are extrapolated from a Gaussian smearing of 0.2 eV. Each energy had a search for lower electronic states. rev-vdW-DF2's also tested for a magnet, and the other methods have spin only where it found one. Free molecules and solids were relaxed in rev-vdW-DF2 too, in cells and meshes of their own, and each method has one cutoff for them and the slab. Atoms count as bonded within 1.22 times the sum of their covalent radii plus 0.1 Å, and hollows of different stacking aren't told apart. Wavenumbers are with the slab held still, so by the reduced mass the stretch of a bond to one of its atoms is too low, by up to about half where that atom is much the lighter.", "search": "The learned potential PET-MAD relaxed 40 starts, which were made by docking it at random sites. It then tried 16 changes to the lowest. Another learned potential relaxed 96 more starts. DFT relaxed 5 of the proposed structures.", "known_errors": ["Against 9 binding energies of H, O and small molecules on Ru, Rh and Ir, derived from measurements, the mean absolute error was 0.33 eV (29% of the mean size) in rev-vdW-DF2, 0.49 (43%) in r²SCAN+rVV10, 0.33 (29%) in optB88-vdW and 0.29 (25%) in RPBE. In rev-vdW-DF2, all of them were too strong. RPBE's error is mostly that of NH₃ and two alkanes, which it binds too weakly or not at all. In rev-vdW-DF2, 7 differences between them of over 0.2 eV (0.61 on average) were 25% off, and 100% had the right sign. So rev-vdW-DF2 missed our pass mark (0.2 eV and 25%, with differences under 50% off and 85% right in sign). Trends between faces are barely tested. No measured case had a halogen, a precursor or a large ligand, or was on Mo or a compound.", "In all 26 whole reactions that were checked against tabulated enthalpies (of metal halides, carbonyls and RuO₄), all four methods put the way from the gaseous precursor to the film too far uphill, by a mean 1.6 to 1.9 eV a molecule (47% to 57% of the mean size). Their spread doesn't show this error, and how it's shared among the steps is unknown.", "A random 75 early fragments were searched again, about three times as hard and from another seed. In rev-vdW-DF2 that found a state over 0.1 eV lower (3% of a mean formation energy) in 6 of them, by at most 0.8 eV. The larger ones among them had had about 50 to 65 starts on PET-MAD, where later ones have 112."], "formation_energy_eV": {"reaction": "Mo(solid) + H2O(g) → Mo(OH)* + 0.5 H2(g)", "rev-vdW-DF2": -0.07, "r²SCAN+rVV10": -0.16, "optB88-vdW": -0.14, "RPBE": -0.02, "range": "0.14 eV, of values near zero (0.09 eV without RPBE)", "signs": "too near zero to tell"}, "in_rev-vdW-DF2": {"bonded": "Mo to 3 Mo and 3 Si", "bonds_to_the_slab_Å": {"Mo1–Si(s)": [2.39, 2.46, 2.46], "Mo1–Mo(s)": [3.03, 3.05, 3.05]}, "own_bonds_Å": {"Mo1–O2": 1.88, "O2–H3": 0.97}, "bader_charge_e": 0.15, "bader_charges_e": {"Mo1": 0.66, "O2": -1.08, "H3": 0.58}, "work_function_eV": {"clean": 4.92, "with_it": 4.81}, "d_band_centre_of_the_bonded_atoms_when_clean_eV": -0.35, "largest_move_of_a_slab_atom_Å": 0.11, "wavenumbers_cm-1": "66 90 149 177 226 260 452 674 3689", "poses_and_their_eV_above_it_on_the_structures_mesh": [["Mo to 3 Mo and 3 Si", 0.0], ["Mo to 3 Mo and 3 Si", 0.03], ["Mo to 3 Mo and 3 Si; O to 2 Mo", 0.33]], "structure_Å": "Mo1 0.00 0.00 0.83; O2 0.42 0.45 2.60; H3 1.03 1.11 2.97; Mo(s) -0.62 -0.67 -2.06; Si(s) 1.07 1.15 -0.97; Mo(s) -1.67 1.79 -0.99; Mo(s) 1.91 -1.53 -0.99; Si(s) -2.25 -0.63 0.07; Si(s) -0.46 -2.29 0.07"}, "run_times": ["a search for a fragment's poses with the learned potential PET-MAD (57 atoms): 179 s on 16 vCPUs (AMD EPYC).", "relaxations with a learned potential, and not DFT (57 atoms): 7 s on one shared H100.", "rev-vdW-DF2 relaxation of a slab, 6 runs (54 to 57 atoms): 20 to 180 s each on 16 vCPUs (AMD EPYC, Intel Xeon).", "rev-vdW-DF2 single point on a slab, with a search for lower electronic states, 3 runs (54 to 57 atoms): 14 to 289 s each on 16 vCPUs (AMD EPYC, Intel Xeon).", "r²SCAN+rVV10 single point on a slab, with a search for lower electronic states, 2 runs (54 to 57 atoms): 105 to 113 s each on 16 vCPUs (AMD EPYC, Intel Xeon).", "optB88-vdW single point on a slab, with a search for lower electronic states, 2 runs (54 to 57 atoms): 19 to 408 s each on 16 vCPUs (AMD EPYC, Intel Xeon).", "RPBE single point on a slab, with a search for lower electronic states, 2 runs (54 to 57 atoms): 16 to 23 s each on 16 vCPUs (AMD EPYC).", "rev-vdW-DF2 force constants of an adsorbate by finite differences in the DFT code (57 atoms): 155 s on 16 vCPUs (AMD EPYC)."]}